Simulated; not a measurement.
{"material": "Cmcm SrSn(010) on Fm-3m Cu(111)", "family": "joints between two conductors", "design": {"substrate": "Cu", "film": "SrSn", "fit": 1}, "method": "One abrupt interface between two stoichiometric slabs in vacuum, at 0 K, with the film strained to the substrate. Indices are on the axes of each space group's standard setting. Each crystal was relaxed beforehand in r²SCAN+rVV10 in VASP. The learned potential PET-MAD ranked its faces and endings, and with D3 chose the arrangement, and but for magnetic metals and some other magnets set the film's thinning and inner displacements and each slab's far face, which DFT holds as they are. r²SCAN+rVV10 in our DFT code (PAW, 480 eV, dipole correction) relaxed up to 6 Å on each side of the interface, and the same atoms of each slab alone, for up to three pairs of endings. The values are those of the pair with the highest work of separation less the cost of its two cuts, which is the potential's less what the bare slabs gain in DFT.", "check_against_measurements": {"summary": "The works were compared with published values for 30 pairs. The 6 pairs of solid elements, whose values rest on estimated surface energies, were 0.27 J/m² off (root mean square), but the 24 of a metal on a carbide, nitride or boride, mostly measured as liquid drops and then raised by 28% (the median by which the solid metals' calculated surface energies exceed their liquids' measured surface tensions), were 1.3 J/m² too high on average, and their differences hardly beat predicting none (1.15 against 1.26 J/m²). The work functions of 41 faces, nearly all of elements, were 0.31 eV off, and 0.11 eV too low on average. Works between other compounds, and the distance, are unchecked. About a fifth of the library was added after this comparison: most of its magnets, ordered alloys and semimetals, every crystal of over 24 atoms, and those with Pr, Nd or a noble gas.", "properties": {"work of separation": {"bar": "missed, with an error in a change of 1.18 J/m², against a bar of 0.45 and 1.44 for predicting no change", "least_change_taken_as_resolved": "1.45 J/m²"}, "contact potential": {"bar": "missed, with an error in a change of 0.41 eV, against a bar of 0.30 and 0.82 for predicting no change", "least_change_taken_as_resolved": "0.45 eV"}}}, "warnings": ["Nothing tests how far the two crystals would react in time, or whether this interface could be grown. Other faces, endings or oxygen contents can give very different values."], "substrate": {"formula": "Cu", "space_group": "Fm-3m", "lattice_lengths_A": [3.569, 3.569, 3.569], "face": "(111)", "cells_in_the_ending": 1, "outer_planes_before_relaxing": "Cu, Cu at 2.1 Å", "bare_work_function_eV": 5.0}, "film": {"formula": "SrSn", "space_group": "Cmcm", "lattice_lengths_A": [5.071, 12.067, 4.5], "face": "(010)", "cells_in_the_ending": 1, "outer_planes_before_relaxing": "Sr, Sn at 0.7 Å, Sn at 2.6 Å", "on_the_relaxed_bare_face": "each element's outermost atom lies at a depth of 0.0 Å for Sr and 0.6 Å for Sn", "note": "The lattice lengths are the unstrained crystal's, and the bare levels the strained film's.", "bare_work_function_eV": 2.0}, "fit": "1 cell of SrSn(010) on 4 of Cu(111), with [001] along [1-21], in 22.1 Å² and 32 atoms; the film is strained by −0.4% and −2.8% in the plane and +0.9% along its normal", "values": {"work_of_separation_J_per_m2": 1.48, "shortest_distance_across_A": 2.68, "contact_potential_eV": -3.0}, "standard_errors": {}, "definitions": {"work_of_separation_J_per_m2": "The energy to part the interface into two relaxed slabs, with the film still strained.", "shortest_distance_across_A": "The shortest distance between an atom of the substrate and one of the film.", "contact_potential_eV": "The film's work function less the substrate's, on the bare faces that join."}, "search": ["the learned potential PET-MAD, with D3's dispersion, relaxed 32 placings, and has a work of separation of 1.56 J/m² for this one", "SrSn ends, before relaxing and in one cell of its face, in Sr, Sn at 0.7 Å, Sn at 2.6 Å"], "other_endings": [], "bonding": "shortest distance across 2.68 Å (Sr–Cu, the film's atom first); contacts within 1.17 times their covalent radii and 0.7 Å of both atoms' shortest: Sr–Cu 4.5 per nm² at 2.68 Å, Sn–Cu 9.1 per nm² at 2.84–2.85 Å", "structure": {"cell_A": [[0.0, 4.372, 0.0], [-5.048, 0.0, 0.0], [0.0, 0.0, 35.84]], "symbols": "Cu Cu Cu Cu Cu Cu Cu Cu Cu Cu Cu Cu Cu Cu Cu Cu Cu Cu Cu Cu Cu Cu Cu Cu Sr Sn Sn Sr Sr Sn Sn Sr", "substrate_atoms": 24, "positions_from_the_learned_potential_A": [[-1.26, 0.72, 7.1], [-2.52, 1.45, 9.13], [-2.52, 0.0, 11.16], [-1.26, 0.72, 13.18], [-2.48, 1.44, 15.2], [-2.51, 4.37, 17.42], [-2.52, 2.91, 7.1], [-3.79, 3.64, 9.13], [-3.78, 2.19, 11.16], [-2.52, 2.92, 13.21], [-3.78, 3.71, 15.24], [-3.77, 2.18, 17.03], [-3.79, 0.72, 7.1], [-0.0, 1.45, 9.13], [-5.04, 0.0, 11.16], [-3.78, 0.74, 13.19], [-0.03, 1.44, 15.2], [-5.03, 4.37, 17.42], [-5.05, 2.91, 7.1], [-1.26, 3.64, 9.13], [-1.26, 2.19, 11.16], [-5.04, 2.92, 13.22], [-1.26, 3.64, 15.3], [-1.25, 2.17, 17.33], [-1.24, 0.01, 28.74], [-3.76, 2.2, 28.2], [-3.77, 0.01, 26.23], [-1.24, 2.2, 25.51], [-3.76, 0.02, 22.82], [-1.24, 2.2, 22.07], [-1.24, 0.02, 19.99], [-3.77, 2.2, 19.74]], "relaxed_positions_A": [[-1.26, 0.72, 7.1], [-2.52, 1.45, 9.13], [-2.52, 0.0, 11.16], [-1.26, 0.72, 13.2], [-2.48, 1.44, 15.23], [-2.52, 4.37, 17.44], [-2.52, 2.91, 7.1], [-3.79, 3.64, 9.13], [-3.78, 2.19, 11.16], [-2.52, 2.93, 13.23], [-3.78, 3.71, 15.27], [-3.77, 2.18, 17.07], [-3.79, 0.72, 7.1], [-0.0, 1.45, 9.13], [-5.04, 0.0, 11.16], [-3.78, 0.74, 13.2], [-0.03, 1.45, 15.23], [-5.03, 4.37, 17.44], [-5.05, 2.91, 7.1], [-1.26, 3.64, 9.13], [-1.26, 2.19, 11.16], [-5.04, 2.92, 13.23], [-1.25, 3.64, 15.32], [-1.25, 2.17, 17.35], [-1.24, 0.02, 28.76], [-3.76, 2.2, 28.23], [-3.77, 0.02, 26.26], [-1.24, 2.2, 25.53], [-3.77, 0.02, 22.83], [-1.24, 2.21, 22.08], [-1.25, 0.02, 19.99], [-3.77, 2.21, 19.75]], "largest_force_eV_per_A": 0.016}, "run_times": ["structure search with the learned potential PET-MAD and D3 (32 atoms): 71 s on 16 vCPUs (AMD EPYC).", "r²SCAN+rVV10 relaxation of a slab in our DFT code, 2 runs (24 to 32 atoms): 20 to 94 s each on 16 vCPUs (AMD EPYC, Intel Xeon).", "r²SCAN+rVV10 single point of a slab in our DFT code, 2 runs (24 to 32 atoms): 21 to 69 s each on 16 vCPUs (AMD EPYC).", "r²SCAN+rVV10 relaxation of a slab in our DFT code (8 atoms): 29 s on 16 vCPUs (AMD EPYC).", "r²SCAN+rVV10 single point of a slab in our DFT code (8 atoms): 11 s on 16 vCPUs (AMD EPYC)."]}